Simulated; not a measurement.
{"formula": "CrRhTaO6", "space_group": "P4_2nm", "property": "relaxed structure and formation energy", "method": {"name": "r²SCAN+U (U = 1 eV on Cr)", "program": "dft", "known_error": "On oxides and halides with a U in our tests, it missed measured formation enthalpies by 0.03 eV per atom and volumes by 1% on average. Its competing phases and elements may have used any of our builds. Put on one zero, their energies agreed within 0.13 meV per atom in nine of ten, but about one magnetic run in fifty ended in another state."}, "notes": ["A learned potential took the relaxation's first steps, and DFT finished it. No distortion of lower symmetry was looked for, except any that an order of spins or orbitals brings, so the crystal may be unstable against one.", "The values with spin–orbit coupling rest on a further run, with no atom moved and the spins started along c. All the others leave it out.", "The hull is built from a list of measured and predicted phases of these elements, in the same method. Most of those were relaxed by a learned potential and then loosely by DFT, which in a few left the potential's cell as it was.", "The energies of the metals with a U, and of O₂, F₂ and Cl₂, each have a shift that is fitted to measured formation enthalpies.", "A label such as O1 counts that element's sites, in the structure's order.", "Our list of phases has no other structure of this formula, so none was compared.", "The magnetic orders were compared without spin–orbit coupling, which is strong on Rh, and can change which is lowest.", "r²SCAN+U can choose the wrong magnetic order, or give one to a crystal that really has none."], "caution": "Some of these results are doubtful; see the notes after them.", "structure": {"cell": {"a": 4.608, "c": 9.058}, "sites": [["Cr", "2a", 0, 0, 0], ["Rh", "2a", 0, 0, 0.3349], ["Ta", "2a", 0, 0, 0.6646], ["O", "4c", 0.194, 0.194, 0.1652], ["O", "4c", 0.1962, 0.1962, 0.8338], ["O", "4c", 0.2021, 0.2021, 0.5051]], "relaxed_in": "r²SCAN+U (U = 1 eV on Cr)", "before_relaxation": {"source": "a calculated one from the Alexandria database", "space_group": "P4_2nm", "cell": {"a": 4.678, "c": 9.192}, "sites": [["Cr", "2a", 0, 0, 0], ["Rh", "2a", 0, 0, 0.3342], ["Ta", "2a", 0, 0, 0.6654], ["O", "4c", 0.1948, 0.1948, 0.1661], ["O", "4c", 0.1966, 0.1966, 0.831], ["O", "4c", 0.1992, 0.1992, 0.5051]]}}, "values": {"formation_energy_eV_per_atom": -2.23, "energy_above_hull_meV_per_atom": 38, "band_gap_eV": 0.0, "states_at_fermi_level_per_eV_per_atom": 0.09, "unenhanced_sommerfeld_coefficient_mJ_per_K2_per_mol_of_atoms": 0.2, "density_g_per_cm3": 7.46, "volume_Å3_per_atom": 10.68, "magnetic_order": "ferrimagnetic", "kind_of_order_is_decided_in_this_method": true, "net_moment_μB_per_formula_unit": 2.0, "formation_energy_with_spin_orbit_eV_per_atom": -2.23, "band_gap_with_spin_orbit_eV": 0.0, "states_at_fermi_level_with_spin_orbit_per_eV_per_atom": 0.08, "dimensions_of_bonding": 3, "is_polar": true, "nearest_neighbours_Å": {"Cr–O": 1.94, "Ta–O": 1.96, "Rh–O": 1.98}, "neighbours": {"Cr": "6 O (2 at 1.94, 2 at 1.96 and 2 at 1.97 Å) [CrO₆ octahedron, angles 80 to 99°]", "Rh": "6 O (2 at 1.98, 2 at 1.99 and 2 at 2.03 Å) [RhO₆ octahedron, angles 79 to 100°]", "Ta": "6 O (2 at 1.96, 2 at 1.99 and 2 at 2.00 Å) [TaO₆ octahedron, angles 80 to 98°]", "O1": "1 Cr at 1.96 Å, 1 Rh at 1.99 Å and 1 Ta at 1.99 Å", "O2": "1 Cr at 1.97 Å, 1 Rh at 1.98 Å and 1 Ta at 2.00 Å", "O3": "1 Cr at 1.94 Å, 1 Ta at 1.96 Å and 1 Rh at 2.03 Å"}, "shortest_distances_of_other_pairs_Å": {"Rh–Ta": 2.99, "Cr–Rh": 3.03, "Cr–Ta": 3.04}, "lowest_mixture_of_other_formulas": [{"formula": "CrTaO4", "space_group": "I4_1md", "share_of_atoms": 0.667, "formation_energy_eV_per_atom": -2.875, "structure_is_from": "the Materials Project"}, {"formula": "RhO2", "space_group": "P4_2/mnm", "share_of_atoms": 0.333, "formation_energy_eV_per_atom": -1.055, "structure_is_from": "the Materials Project"}], "energy_above_that_mixture_meV_per_atom": 38}, "notes_on_the_results": {"notes": ["The states at the Fermi level are averaged over about 0.1 eV. Its bands overlap so little that this average may be what gives it most of them, so they and the Sommerfeld coefficient are only rough.", "Through its 6 O, Cr shares edges with 1 Rh and 1 Ta, and corners with 4 Rh and 4 Ta. Through its 6 O, Rh shares edges with 1 Cr and 1 Ta, and corners with 4 Cr and 4 Ta. Through its 6 O, Ta shares edges with 1 Cr and 1 Rh, and corners with 4 Cr and 4 Rh.", "The formation energy is relative to Cr's fitted energy, fcc Rh, bcc Ta and O₂'s fitted energy.", "Occupations of the d shells' natural orbitals, out of 1 for each spin, with U = 1 eV on Cr: Cr, majority 0.97, 0.93, 0.89, 0.33, 0.32 and minority 0.26, 0.25, 0.11, 0.10, 0.07.", "The electrons with a U may settle in several states, and this is the lowest that a search found in this cell.", "It has no gap, as the valence and conduction bands overlap, by at least 0.09 eV.", "With spin–orbit coupling it has no gap, as the valence and conduction bands, of both spins together, overlap by at least 0.08 eV. Without it there is none, as they overlap by at least 0.09 eV. The two overlaps come from different k-points, so a change in them needn't all be the coupling's.", "The crystal comes out as a metal with its U, which suits insulators: a U favours moments, and an order of charges or orbitals that would open a gap can be missed."]}, "run_times": {"relaxation_and_ground_state": ["The learned potential PET-OMat, first guess at the structure, which DFT may not use (18 atoms): 10 s on 4 vCPUs (Intel Xeon).", "r²SCAN+U single point (18 atoms, 75 k-points, spin-polarised): 3.6 min on 4 vCPUs (Intel Xeon).", "r²SCAN+U single point, 6 runs (spin-polarised, light settings): from 43 s to 3.9 min (both of those: 36 atoms, 72 k-points) on 16 vCPUs (AMD EPYC), summing to 15 min.", "r²SCAN+U search for the lowest filling of the orbitals, 2 runs (18 atoms, 18 k-points, spin-polarised, light settings): 15 s each on 4 vCPUs (Intel Xeon).", "r²SCAN+U single point, 7 runs (18 atoms): from 9 s (32 k-points, spin-polarised, light settings) to 41 s (150 k-points, spin-polarised, light settings) on 4 vCPUs, summing to 2.6 min.", "r²SCAN+U single point, 11 runs (spin-polarised): from 13 s (18 atoms, 150 k-points, light settings) to 2.9 min (36 atoms, 256 k-points) on 16 vCPUs, summing to 9.4 min.", "r²SCAN+U relaxation, 6 runs (spin-polarised): from 29 s (18 atoms, 192 k-points, 7 steps) to 79 s (36 atoms, 60 k-points, 6 steps) on 16 vCPUs (AMD EPYC), summing to 5.2 min.", "r²SCAN+U single point with band energies, 4 runs (18 atoms, 512 k-points, spin-polarised): from 14 s (bands at 3 k-points) to 80 s (bands at 365 k-points) on 16 vCPUs (AMD EPYC), summing to 2.6 min.", "r²SCAN+U single point with density of states (18 atoms, 128 k-points, 1,024-point k-mesh for the density of states, spin-polarised): 44 s on 16 vCPUs (AMD EPYC).", "r²SCAN+U+SOC single point with density of states (18 atoms, 128 k-points, 1,024-point k-mesh for the density of states): 3.7 min on 16 vCPUs (AMD EPYC).", "r²SCAN+U+SOC single point with band energies (18 atoms, 128 k-points, bands at 15 k-points): 19 s on 16 vCPUs (AMD EPYC).", "Together these used 10 vCPU-hours."]}}